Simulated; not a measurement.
{"formula": "Ti8Mo2Os", "space_group": "C2/m", "property": "plasma frequency and Fermi velocity", "method": {"name": "r²SCAN", "program": "The DFT code and BoltzTraP2 26.3.1", "known_error": "In our tests on 28 metals, its plasma frequencies missed the measured ones by 13% in the median and were mostly too high, most of all in the magnets Fe and FeSn, at 1.7 and 2.6 times the measured."}, "notes": ["BoltzTraP2 interpolated the bands from 6463 irreducible k-points. The sums over the Fermi surface are at 300 K, without spin–orbit coupling. The plasma frequency is Drude's, unscreened. All electrons are taken to have one mean free path λ, which isn't calculated. Correlations that make electrons heavier are left out."], "structure": {"cell": {"a": 14.939, "b": 4.569, "c": 5.215, "beta": 92.22}, "sites": [["Ti", "4i", 0.0852, 0, 0.4347], ["Ti", "4i", 0.177, 0, 0.9323], ["Ti", "4i", 0.3567, 0, 0.7675], ["Ti", "4i", 0.4546, 0, 0.2579], ["Mo", "4i", 0.2701, 0, 0.3511], ["Os", "2a", 0, 0, 0]], "relaxed_in": "r²SCAN", "starting_structure": "a calculated one from the Alexandria database"}, "values": {"plasma_frequency_eV": 2.87, "rms_fermi_velocity_1e5_m_per_s": 2.3, "resistivity_times_mean_free_path_1e-16_ohm_m2": 15.5, "lowest_plasma_frequency_eV": 2.77, "highest_plasma_frequency_eV": 2.93, "resistivity_times_mean_free_path_along_best_axis_1e-16_ohm_m2": 14.2, "resistivity_times_mean_free_path_along_worst_axis_1e-16_ohm_m2": 17.5}, "ground_state": {"method": "r²SCAN", "program": "dft", "energy_above_hull_meV_per_atom": 26, "magnetic_order": "none"}, "notes_on_the_results": {"notes": ["The plasma frequency is 2.93 eV along b, 2.90 at 23° from [10−1] and 2.77 at 29° from [101], with a root mean square of 2.87. On their own k-mesh, these sums have 0.96 states per eV and atom at the Fermi level.", "The resistivity times λ is 14.2 × 10⁻¹⁶ Ω m² along b, 15.1 at 30° from [10−1] and 17.5 at 22° from [101], with a harmonic mean of 15.5."]}, "run_times": {"this_property": ["r²SCAN single point with band energies, 14 runs (11 atoms, 240 k-points): from 15 s (bands at 116 k-points) to 86 s (bands at 1,224 k-points) on 16 vCPUs (Intel Xeon), summing to 11 min.", "BoltzTraP2, band interpolation and Boltzmann transport, 4 runs (11 atoms, 10 bands): from 4 s (116 irreducible k-points) to 28 s (2,448 irreducible k-points) on 4 vCPUs (Intel Xeon), summing to 42 s.", "BoltzTraP2, band interpolation and Boltzmann transport (11 atoms, 10 bands, 6,463 irreducible k-points): 1.9 min on 32 vCPUs (AMD EPYC).", "Together these used 4.0 vCPU-hours."]}}